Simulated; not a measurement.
{"formula": "Y2Ni3PtAs4", "space_group": "P-4m2", "property": "optical response and colour of a metal", "method": {"name": "r²SCAN", "program": "dft", "known_error": "In our tests on 21 metals, its reflectance near 633 nm missed the measured one by 4 percentage points in the median, but by 19 to 28 in copper, TiN and AuAl₂, and in an earlier test by 38 in VN."}, "notes": ["The spectrum is that of independent particles, without local fields or spin–orbit coupling. The free electrons' damping isn't calculated, but taken as 0.1 eV. The transitions between bands are smeared by 0.1 eV, and their lifetimes, which would smooth peaks and dips, are left out.", "A reflectance is a flat surface's at normal incidence, and the colour is that of its mirror reflection in daylight. They and ε are means over polarisations. The film is free-standing and has that mean ε, and the sunlight is AM1.5G. The sphere is far smaller than the wavelength, and a value for a range is a mean over photon energy.", "The lowest plasmon is taken as the first energy at which ε₁ rises through zero with an ε₂ under 2, or under 5 if that zero is sharp. The strongest peak of energy loss can lie far higher. Over 8 eV ε₁ often grazes zero, so the plasmon can be many eV wide, and another zero could have counted. Its energy hasn't been tested against measurement."], "values": {"unscreened_plasma_energy_of_free_electrons_eV": 3.98, "least_unscreened_plasma_energy_over_polarisations_eV": 3.41, "polarisation_of_plasmon_and_onset": "across c", "lowest_plasmon_eV": 17.75, "interband_onset_eV": null, "reflectance_percent": {"450 nm": 47, "550 nm": 51, "633 nm": 51, "650 nm": 51}, "permittivity_at_633_nm": {"ε1": 0.64, "ε2": 17}, "interband_ε2": {"0.5 eV": 45, "0.75 eV": 49, "1 eV": 33, "1.25 eV": 25, "1.5 eV": 20, "2 eV": 17, "3 eV": 11, "5 eV": 9.0}, "colour_CIELAB": {"L*": 76, "a*": -2, "b*": 3, "C*": 3}, "sunlight_absorbed_by_an_opaque_piece_percent": 44, "daylight_through_a_10_nm_film_percent": 27, "width_of_hyperbolic_range_eV": 0.0, "absorption_of_a_small_sphere_in_water_um2_per_um3": {"400 to 700 nm": 17, "700 to 1350 nm": 6.2}, "mean_interband_ε2_from_800_to_2500_nm": 34}, "structure": {"cell": {"a": 4.209, "c": 9.374}, "sites": [["Y", "2g", 0, 0.5, 0.2539], ["Ni", "1a", 0, 0, 0], ["Ni", "2g", 0, 0.5, 0.6138], ["Pt", "1b", 0.5, 0.5, 0], ["As", "1c", 0.5, 0.5, 0.5], ["As", "1d", 0, 0, 0.5], ["As", "2g", 0, 0.5, 0.8589]], "relaxed_in": "r²SCAN", "starting_structure": "a calculated one from the Alexandria database"}, "ground_state": {"method": "r²SCAN", "program": "dft", "energy_above_hull_meV_per_atom": 92, "magnetic_order": "none"}, "notes_on_the_results": {"notes": ["The free electrons' plasma energy is 3.98 eV (4.2 across c and 3.4 along c). The plasmon is given for light polarised across c, where the crystal conducts best. That polarisation's ε₁ first rises through zero at 1.80 eV, but with an ε₂ of 19 that is too damped to count as a plasmon. The lowest zero that is sharp, or has little loss, is the plasmon at 17.75 eV.", "Up to 8 eV, the mean ε₂ of the transitions between bands has a local peak of 8.4 at 6.7 eV. For light polarised across c, the ε₂ of the transitions between bands is already over 1 at 0.3 eV, the lowest energy that is looked at, so no onset is given. A clear window, in which it stays under 1 just above the plasmon, is looked for only where the plasmon lies under 5 eV.", "At 633 nm, by axis, ε is −0.14 + 19i across c and 2.2 + 15i along c. Depending on the polarisation, it reflects 53% across c and 46% along c, a contrast of 6 points by the unrounded values.", "The absorption of a small sphere of it in water has no strong, clear peak between 0.5 and 5 eV, but rises to 52 μm² per μm³ by 5 eV. The sphere's plasmon needs ε₁ near −3.5 and a small ε₂.", "From 4.56 eV to 5.87 eV, ε₁ is negative for one polarisation and positive for another, and that is the widest of several such stretches. But to count as hyperbolic it has to be larger in size than ε₂ in both, and no such range is 0.05 eV wide. Within that stretch it comes nearest at 5.26 eV, where ε is −1.5 + 8.1i across c and 1.2 + 6.8i along c."]}, "run_times": {"this_property": ["r²SCAN single point with independent-particle optics (10 atoms, 384 k-points, 192-point k-mesh for the optics, 158 bands, k·p interpolation between the k-points): 2.3 min on 4 vCPUs (Intel Xeon)."]}}